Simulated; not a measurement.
{"subject": "Diffusion of Si along the coincidence interface of Al(111) with Ti-terminated TiN(111)", "series": ["Solutes and the host's own atoms diffusing along the coincidence interface of Al(111) with Ti-terminated TiN(111), in which the moving element changes", "Diffusion of Si along interfaces of Al (fcc), in which the liner or cap changes"], "method": "Plane-wave PAW r²SCAN, at a cutoff of 510 eV, with no spin–orbit coupling, zero-point energy, tunnelling or entropy. The periodic cell has 161 sites and one defect, 10.2 Å from its images. Its size is fixed, as are the atoms at its second interface, 13.9 Å away through the Al and 9.6 Å on the other side. The perfect crystal's cell has 108 sites, and meshes that are about as dense. A learned potential proposed the defect's forms and the hops between them, some of several atoms at once, from 4.5 Å into the Al, where heights are negative, to 1.0 Å beyond the interface. The guest wasn't tried on the sites of the TiN or inside that, where it may lie lower. An optimiser of ours then relaxed on r²SCAN's forces the forms that might be lowest, and the forms and saddles of the lowest routes, aiming at 0.03 eV/Å, on 4 k-points and with a Gaussian smearing of 0.25 eV. Those runs had no spin. Hops in which atoms pass from site to site in a ring round the cell were left out. Each relaxed hop was traced from end to end, in steps that move no atom by more than about 1 Å, so a short one may have no points but its ends and its top. No frequencies were calculated. Each energy is a single point on 28 k-points, with a search for lower electronic states, extrapolated from a smearing of 0.15 eV. There the program solves a few k-points and interpolates to the rest, and the search's trials take a coarser mesh. The other methods are such single points on r²SCAN's deciding structures, on 28 k-points, scaled to their own volume of Al: PBEsol (480 eV, lengths × 1.0048) and RPBE (480 eV, lengths × 1.0177). Lengths, charges and moments are r²SCAN's. A route is a chain of hops that carries Si on without end, at least partly along the named direction, and its migration barrier is its highest point over that defect's lowest form. A guest and its vacancy or extra atom travel together, within about half the cell's width, so routes on which they part are left out. Each activation energy counts from the lowest state in its own cell, so where the interface binds the mover it can have a higher one than the crystal and still carry more. An activation energy adds the cost of forming that defect from the lowest state of Si in the same cell, with the host's atoms taken from or given to the perfect crystal.", "known_errors": "In random cases without a gap, a second search, twice as hard and on another potential, changed the easiest direction's value by 0.03 eV on average (2% of the mean value), and by over 0.1 eV in 4 of 32, and the other direction's by 0.02 eV on average (1% of the mean value), and by over 0.1 eV in 3 of 32. In tests, mostly of metals' grain boundaries, a new search in a cell of about twice the area changed the easiest direction's value by 0.15 eV on average (8% of the mean value), and by over 0.1 eV in 7 of 12, and the other direction's by 0.13 eV on average (6% of the mean value), and by over 0.1 eV in 3 of 11. One ordered boundary or interface at 0 K isn't a real one, which is more disordered and has many routes.", "lab_check": "This sort missed its lab check, of activation energies along wires' interfaces. Differences between liners or caps were off by 0.39 eV, or 128% of their measured size. Real liners and caps are often amorphous, and ours are crystals.", "clean_interface": {"method": "r²SCAN", "surface_cells_of_wire_and_partner": [13, 12], "angle_between_their_shortest_lattice_vectors_deg": 16.1, "wire_strain_percent": 0, "partner_principal_strains_percent": [-1.7, -1.7], "wire_thickness_A": 13.9, "partner_thickness_A": 9.6, "wire_atoms_in_a_full_layer": 13, "wire_atoms_added_at_the_interface": -1, "wires_outer_layers": [{"atoms": 12, "spacing_from_the_partners_first_layer_A": 2.22}], "pairs_across_the_interface": {"Al-N": {"shortest_A": 3.73}, "Al-Ti": {"shortest_A": 2.75, "within_3.37_A": {"pairs_per_nm2": 40.1, "mean_A": 2.79}}}, "work_of_parting_one_layer_within_the_wire_J_m2": 1.79, "found_by": "learned potentials' searches over translations and the number of the wire's atoms, with the lowest forms relaxed in r²SCAN. The orientation and termination were chosen, and the interface was kept sharp."}, "doubts": ["Some of these results are doubtful; see the notes after them."], "in_the_perfect_crystal": [{"defect": "Si on a site", "searched": {"PET-MAD": {"starts": 5, "forms": 1}, "r²SCAN": {"forms": 1}}, "forms": [{"form": "A", "Si": {"neighbours_A": {"Al": [2.8, 2.8, 2.81, 2.81, 2.81, 2.81, 2.81, 2.81, 2.81, 2.81, 2.81, 2.81]}, "next_atom_beyond_those_A": 3.98, "Voronoi_volume_A3": 15.7, "from_the_nearest_Al_site_A": 0.01}, "over_the_lowest_form_eV": {"r²SCAN": 0.0}}], "lowest_form_over_the_lowest_state_of_Si_here_eV": {"r²SCAN": 0.0, "PBEsol": 0.0, "RPBE": 0.0}}, {"defect": "Si in place of Al, with one Al vacancy", "searched": {"PET-MAD": {"starts": 20, "forms": 6, "paths": 12}, "r²SCAN": {"forms": 5, "paths": 2, "further_tops_looked_at": 1}}, "forms": [{"form": "A", "Si": {"neighbours_A": {"Al": [2.75, 2.75, 2.75, 2.76, 2.81, 2.82, 2.83, 2.83, 2.83, 2.83, 2.83]}, "next_atom_beyond_those_A": 3.94, "Voronoi_volume_A3": 16.6, "from_the_nearest_Al_site_A": 0.04}, "emptiest_Al_site_before_it_was_emptied": {"neighbours_A": {"Al": [2.82, 2.82, 2.82, 2.82, 2.82, 2.82, 2.82, 2.82, 2.82, 2.82, 2.82, 2.82]}, "next_atom_beyond_those_A": 3.99, "Voronoi_volume_A3": 15.9}, "nearest_atom_to_that_site_now_A": 2.75, "Si_to_that_A": 2.79, "over_the_lowest_form_eV": {"r²SCAN": 0.0}}, {"form": "B", "Si": {"neighbours_A": {"Al": [2.79, 2.8, 2.81, 2.81, 2.81, 2.81, 2.81, 2.81, 2.81, 2.82, 2.83, 2.83]}, "next_atom_beyond_those_A": 3.98, "Voronoi_volume_A3": 15.7, "from_the_nearest_Al_site_A": 0.01}, "emptiest_Al_site_before_it_was_emptied": {"neighbours_A": {"Al": [2.82, 2.82, 2.82, 2.82, 2.82, 2.82, 2.82, 2.82, 2.82, 2.82, 2.82, 2.82]}, "next_atom_beyond_those_A": 3.99, "Voronoi_volume_A3": 15.9}, "nearest_atom_to_that_site_now_A": 2.78, "Si_to_that_A": 4.9, "over_the_lowest_form_eV": {"r²SCAN": 0.08}}, {"form": "C", "Si": {"neighbours_A": {"Al": [2.8, 2.8, 2.8, 2.8, 2.8, 2.81, 2.81, 2.81, 2.81, 2.82, 2.82, 2.82]}, "next_atom_beyond_those_A": 3.97, "Voronoi_volume_A3": 15.7, "from_the_nearest_Al_site_A": 0.01}, "emptiest_Al_site_before_it_was_emptied": {"neighbours_A": {"Al": [2.82, 2.82, 2.82, 2.82, 2.82, 2.82, 2.82, 2.82, 2.82, 2.82, 2.82, 2.82]}, "next_atom_beyond_those_A": 3.99, "Voronoi_volume_A3": 15.9}, "nearest_atom_to_that_site_now_A": 2.78, "Si_to_that_A": 4.01, "over_the_lowest_form_eV": {"r²SCAN": 0.09}}], "lowest_form_over_the_lowest_state_of_Si_here_eV": {"r²SCAN": 0.66, "PBEsol": 0.71, "RPBE": 0.59}, "main_hops": [{"hop": 1, "between_forms": ["A", "A"], "atoms_that_move_A": [["Si", 2.75]], "Si_at_the_top": {"neighbours_A": {"Al": [2.52, 2.52, 2.53, 2.53, 3.04, 3.05, 3.06, 3.07]}, "next_atom_beyond_those_A": 3.71, "Voronoi_volume_A3": 19.4}, "top_over_its_two_ends_eV": {"r²SCAN": [0.63, 0.63]}, "top_over_the_lowest_form_eV": {"r²SCAN": 0.63}}, {"hop": 2, "between_forms": ["A", "A"], "atoms_that_move_A": [["Al", 2.69]], "Al_at_the_top": {"neighbours_A": {"Si": [2.52], "Al": [2.58, 2.59, 2.63, 3.01, 3.02, 3.12, 3.12]}, "next_atom_beyond_those_A": 3.61, "Voronoi_volume_A3": 19.9}, "top_over_its_two_ends_eV": {"r²SCAN": [0.69, 0.69]}, "top_over_the_lowest_form_eV": {"r²SCAN": 0.69}}], "lowest_route_in_any_direction": {"hops_in_a_repeat": 4, "repeat_A": 2.83, "highest_hop": 2, "migration_barrier_eV": {"r²SCAN": 0.69, "PBEsol": 0.57, "RPBE": 0.52}}}, {"defect": "Si as an interstitial, or on a site beside an interstitial Al atom", "not_calculated": "The learned potential put this defect's forms, and any routes that it found, over 1 eV above another's."}], "at_the_interface": [{"defect": "Si on a site", "searched": {"PET-MAD": {"starts": 25, "forms": 9}, "r²SCAN": {"forms": 4}}, "forms": [{"form": "A", "Si": {"height_A": -0.91, "neighbours_A": {"Al": [2.53, 2.9, 2.9, 2.91, 2.93, 2.96, 2.96], "Ti": [2.63, 2.63, 2.63]}, "next_atom_beyond_those_A": 3.61, "Voronoi_volume_A3": 16.6, "from_the_nearest_Al_site_A": 0.19}, "over_the_lowest_form_eV": {"r²SCAN": 0.0}}], "lowest_form_over_the_lowest_state_of_Si_here_eV": {"r²SCAN": 0.0, "PBEsol": 0.0, "RPBE": 0.0}}, {"defect": "Si in place of Al, with one Al vacancy", "searched": {"PET-MAD": {"starts": 216, "forms": 189, "paths": 162}, "r²SCAN": {"forms": 27, "paths": 22, "further_tops_looked_at": 5}}, "forms": [{"form": "A", "Si": {"height_A": -0.91, "neighbours_A": {"Al": [2.53, 2.88, 2.9, 2.92, 2.94, 2.96, 2.97], "Ti": [2.63, 2.63, 2.63]}, "next_atom_beyond_those_A": 3.61, "Voronoi_volume_A3": 16.5, "from_the_nearest_Al_site_A": 0.2}, "emptiest_Al_site_before_it_was_emptied": {"height_A": -3.47, "neighbours_A": {"Al": [2.72, 2.76, 2.81, 2.83, 2.84, 2.85, 2.86, 2.87, 2.87, 2.88, 2.97, 3.08]}, "next_atom_beyond_those_A": 3.96, "Voronoi_volume_A3": 16.5}, "nearest_atom_to_that_site_now_A": 2.56, "Si_to_that_A": 5.16, "over_the_lowest_form_eV": {"r²SCAN": 0.0}}, {"form": "B", "Si": {"height_A": -0.91, "neighbours_A": {"Al": [2.53, 2.89, 2.9, 2.92, 2.94, 2.96, 2.98], "Ti": [2.63, 2.63, 2.64]}, "next_atom_beyond_those_A": 3.61, "Voronoi_volume_A3": 16.6, "from_the_nearest_Al_site_A": 0.2}, "emptiest_Al_site_before_it_was_emptied": {"height_A": -3.52, "neighbours_A": {"Al": [2.73, 2.76, 2.77, 2.81, 2.81, 2.85, 2.85, 2.85, 2.86, 2.87, 2.88]}, "next_atom_beyond_those_A": 3.5, "Voronoi_volume_A3": 16.5}, "nearest_atom_to_that_site_now_A": 2.58, "Si_to_that_A": 5.84, "over_the_lowest_form_eV": {"r²SCAN": 0.0}}, {"form": "C", "Si": {"height_A": -0.91, "neighbours_A": {"Al": [2.53, 2.9, 2.91, 2.91, 2.92, 2.95, 2.96], "Ti": [2.63, 2.63, 2.64]}, "next_atom_beyond_those_A": 3.61, "Voronoi_volume_A3": 16.6, "from_the_nearest_Al_site_A": 0.19}, "emptiest_Al_site_before_it_was_emptied": {"height_A": -3.47, "neighbours_A": {"Al": [2.72, 2.76, 2.81, 2.83, 2.84, 2.85, 2.86, 2.87, 2.87, 2.88, 2.97, 3.08]}, "next_atom_beyond_those_A": 3.96, "Voronoi_volume_A3": 16.5}, "nearest_atom_to_that_site_now_A": 2.66, "Si_to_that_A": 5.51, "over_the_lowest_form_eV": {"r²SCAN": 0.01}}, {"form": "D", "Si": {"height_A": -3.6, "neighbours_A": {"Al": [2.64, 2.67, 2.69, 2.72, 2.72, 2.77, 2.85, 2.85, 3.01, 3.13]}, "next_atom_beyond_those_A": 3.49, "Voronoi_volume_A3": 17.2, "from_the_nearest_Al_site_A": 0.3}, "emptiest_Al_site_before_it_was_emptied": {"height_A": -3.55, "neighbours_A": {"Al": [2.66, 2.77, 2.79, 2.79, 2.81, 2.82, 2.83, 2.84, 2.85, 2.87, 3.12, 3.34]}, "next_atom_beyond_those_A": 3.77, "Voronoi_volume_A3": 16.5}, "nearest_atom_to_that_site_now_A": 2.49, "Si_to_that_A": 2.71, "over_the_lowest_form_eV": {"r²SCAN": 0.5}}, {"form": "E", "Si": {"height_A": -3.62, "neighbours_A": {"Al": [2.66, 2.7, 2.7, 2.71, 2.72, 2.76, 2.77, 2.78, 2.96, 3.09]}, "next_atom_beyond_those_A": 3.62, "Voronoi_volume_A3": 17.0, "from_the_nearest_Al_site_A": 0.22}, "emptiest_Al_site_before_it_was_emptied": {"height_A": -3.55, "neighbours_A": {"Al": [2.66, 2.77, 2.79, 2.79, 2.81, 2.82, 2.83, 2.84, 2.85, 2.87, 3.12, 3.34]}, "next_atom_beyond_those_A": 3.77, "Voronoi_volume_A3": 16.5}, "nearest_atom_to_that_site_now_A": 2.48, "Si_to_that_A": 2.88, "over_the_lowest_form_eV": {"r²SCAN": 0.52}}, {"form": "F", "Si": {"height_A": -3.62, "neighbours_A": {"Al": [2.64, 2.65, 2.69, 2.72, 2.74, 2.77, 2.78, 2.86, 2.95, 3.12]}, "next_atom_beyond_those_A": 3.64, "Voronoi_volume_A3": 16.9, "from_the_nearest_Al_site_A": 0.24}, "emptiest_Al_site_before_it_was_emptied": {"height_A": -3.49, "neighbours_A": {"Al": [2.79, 2.79, 2.79, 2.85, 2.85, 2.85, 2.86, 2.86, 2.86, 2.89, 2.89, 2.89]}, "next_atom_beyond_those_A": 4.0, "Voronoi_volume_A3": 16.3}, "nearest_atom_to_that_site_now_A": 2.54, "Si_to_that_A": 2.64, "over_the_lowest_form_eV": {"r²SCAN": 0.53}}, {"form": "G", "Si": {"height_A": -3.21, "neighbours_A": {"Al": [2.61, 2.66, 2.7, 2.72, 2.81, 2.82, 2.88, 2.98, 2.98, 3.12, 3.28]}, "next_atom_beyond_those_A": 3.58, "Voronoi_volume_A3": 16.9, "from_the_nearest_Al_site_A": 0.98}, "emptiest_Al_site_before_it_was_emptied": {"height_A": -3.49, "neighbours_A": {"Al": [2.79, 2.79, 2.79, 2.85, 2.85, 2.85, 2.86, 2.86, 2.86, 2.89, 2.89, 2.89]}, "next_atom_beyond_those_A": 4.0, "Voronoi_volume_A3": 16.3}, "nearest_atom_to_that_site_now_A": 1.69, "Si_to_that_A": 3.46, "host_atoms_well_off_their_sites": 7, "over_the_lowest_form_eV": {"r²SCAN": 0.63}}], "lowest_form_over_the_lowest_state_of_Si_here_eV": {"r²SCAN": 0.57, "PBEsol": 0.63, "RPBE": 0.51}, "main_hops": [{"hop": 1, "between_forms": ["one that isn't listed", "one that isn't listed"], "atoms_that_move_A": [["Al", 2.53]], "Al_at_the_top": {"height_A": -3.45, "neighbours_A": {"Si": [2.57], "Al": [2.62, 2.63, 2.64, 2.91, 3.03, 3.04]}, "next_atom_beyond_those_A": 3.44, "Voronoi_volume_A3": 20.2}, "top_over_the_lowest_form_eV": {"r²SCAN": 0.88}}, {"hop": 2, "between_forms": ["E", "G"], "atoms_that_move_A": [["Al", 1.77], ["Al", 1.51], ["Al", 1.33], ["Al", 1.12], ["Al", 1.08], ["Al", 1.07], ["Si", 1.05]], "Si_at_the_top": {"height_A": -3.48, "neighbours_A": {"Al": [2.61, 2.63, 2.64, 2.69, 2.75, 2.79, 2.8, 2.83, 2.9, 3.02]}, "next_atom_beyond_those_A": 3.36, "Voronoi_volume_A3": 16.0}, "top_over_its_two_ends_eV": {"r²SCAN": [0.43, 0.32]}, "top_over_the_lowest_form_eV": {"r²SCAN": 0.95}}, {"hop": 3, "between_forms": ["D", "F"], "atoms_that_move_A": [["Al", 2.75]], "Al_at_the_top": {"height_A": -3.43, "neighbours_A": {"Si": [2.59], "Al": [2.63, 2.66, 2.72, 2.77, 2.96, 3.1, 3.21]}, "next_atom_beyond_those_A": 3.44, "Voronoi_volume_A3": 19.9}, "top_over_its_two_ends_eV": {"r²SCAN": [0.47, 0.44]}, "top_over_the_lowest_form_eV": {"r²SCAN": 0.97}}], "lowest_route_along_[-101]": {"highest_hop": 3, "migration_barrier_eV": {"r²SCAN": 0.97, "PBEsol": 0.83, "RPBE": 0.81}}, "lowest_route_along_[1-21]": {"highest_hop": 3, "migration_barrier_eV": {"r²SCAN": 0.97, "PBEsol": 0.83, "RPBE": 0.81}}}, {"defect": "Si as an interstitial, or on a site beside an interstitial Al atom", "searched": {"PET-MAD": {"starts": 216, "forms": 85, "paths": 514}, "r²SCAN": {"forms": 11, "paths": 11, "further_tops_looked_at": 33}}, "forms": [{"form": "A", "Si": {"height_A": -1.91, "neighbours_A": {"Al": [2.38, 2.4, 2.41, 2.44, 2.48, 2.54], "Ti": [2.84]}, "next_atom_beyond_those_A": 3.39, "Voronoi_volume_A3": 14.4, "from_the_nearest_Al_site_A": 1.74}, "over_the_lowest_form_eV": {"r²SCAN": 0.0}}, {"form": "B", "Si": {"height_A": -0.99, "neighbours_A": {"Al": [2.42, 2.63, 2.68, 2.69, 2.77, 2.91, 2.99], "Ti": [2.47, 2.83, 2.87]}, "next_atom_beyond_those_A": 3.52, "Voronoi_volume_A3": 15.2, "from_the_nearest_Al_site_A": 0.46}, "Al_atom_farthest_off_a_site": {"height_A": -1.26, "neighbours_A": {"Al": [2.45, 2.45, 2.46]}, "next_atom_beyond_those_A": 2.8, "Voronoi_volume_A3": 15.3, "from_the_nearest_Al_site_A": 1.67}, "Si_to_that_A": 4.86, "host_atoms_well_off_their_sites": 2, "over_the_lowest_form_eV": {"r²SCAN": 0.29}}, {"form": "C", "Si": {"height_A": -0.97, "neighbours_A": {"Al": [2.46, 2.58, 2.68, 2.73, 2.94, 2.96, 2.99], "Ti": [2.51, 2.71, 2.86]}, "next_atom_beyond_those_A": 3.53, "Voronoi_volume_A3": 15.4, "from_the_nearest_Al_site_A": 0.43}, "Al_atom_farthest_off_a_site": {"height_A": -1.26, "neighbours_A": {"Al": [2.42, 2.43, 2.59, 2.69, 2.75, 2.86, 2.96], "Ti": [2.66, 3.04, 3.1]}, "next_atom_beyond_those_A": 3.58, "Voronoi_volume_A3": 15.4, "from_the_nearest_Al_site_A": 1.5}, "Si_to_that_A": 4.0, "host_atoms_well_off_their_sites": 3, "over_the_lowest_form_eV": {"r²SCAN": 0.58}}], "lowest_form_over_the_lowest_state_of_Si_here_eV": {"r²SCAN": 1.37, "PBEsol": 1.23, "RPBE": 1.16}, "main_hops": [{"hop": 1, "between_forms": ["one that isn't listed", "C"], "atoms_that_move_A": [["Al", 1.55], ["Si", 1.48], ["Al", 1.39], ["Al", 1.13], ["Al", 0.91]], "Si_at_the_top": {"height_A": -1.0, "neighbours_A": {"Al": [2.31, 2.45, 2.63, 2.71, 2.77, 2.87], "Ti": [2.47, 2.72]}, "next_atom_beyond_those_A": 3.16, "Voronoi_volume_A3": 14.6}, "top_over_the_lowest_form_eV": {"r²SCAN": 0.66}}, {"hop": 2, "between_forms": ["B", "C"], "atoms_that_move_A": [["Si", 2.54], ["Al", 2.49], ["Al", 2.19], ["Al", 1.87], ["Al", 1.82], ["Al", 1.28], ["Al", 1.09], ["Al", 1.03]], "Si_at_the_top": {"height_A": -0.88, "neighbours_A": {"Al": [2.34, 2.34, 2.37, 2.61], "Ti": [2.49, 2.64, 2.69]}, "next_atom_beyond_those_A": 3.2, "Voronoi_volume_A3": 14.2}, "top_over_its_two_ends_eV": {"r²SCAN": [0.44, 0.16]}, "top_over_the_lowest_form_eV": {"r²SCAN": 0.73}}], "lowest_route_along_[-101]": {"hops_in_a_repeat": 11, "repeat_A": {"[-101]": 2.82, "[1-21]": 9.79}, "highest_hop": 2, "migration_barrier_eV": {"r²SCAN": 0.73, "PBEsol": 0.62, "RPBE": 0.59}}, "lowest_route_along_[1-21]": {"hops_in_a_repeat": 11, "repeat_A": {"[-101]": 2.82, "[1-21]": 9.79}, "highest_hop": 2, "migration_barrier_eV": {"r²SCAN": 0.73, "PBEsol": 0.62, "RPBE": 0.59}}}], "result": {"in the perfect crystal": {"carried_in_r²SCAN_by": "Si in place of Al, with one Al vacancy", "activation_energy_eV": {"r²SCAN": 1.35, "PBEsol": 1.28, "RPBE": 1.11}}, "along [-101]": {"carried_in_r²SCAN_by": "Si in place of Al, with one Al vacancy", "activation_energy_eV": {"r²SCAN": 1.54, "PBEsol": 1.45, "RPBE": 1.32}}, "along [1-21]": {"carried_in_r²SCAN_by": "Si in place of Al, with one Al vacancy", "activation_energy_eV": {"r²SCAN": 1.54, "PBEsol": 1.45, "RPBE": 1.32}}, "segregation_energy_eV_negative_if_bound": {"r²SCAN": -0.63, "PBEsol": -0.5, "RPBE": -0.5}, "easiest_top_over_the_lowest_state_in_the_perfect_crystal_eV": {"r²SCAN": 0.91, "PBEsol": 0.96, "RPBE": 0.82}, "easiest_direction_less_the_perfect_crystal_eV": {"r²SCAN": 0.19, "PBEsol": 0.17, "RPBE": 0.21}, "agreement": "The methods agree on the sign. In r²SCAN, PBEsol and RPBE the activation energy is higher along the interface. They span 0.04 eV, or 19% of the largest.", "with_the_segregation_energy_counted": {"about": "That difference plus the segregation energy is the change in the activation energy of the flux of Si, while it's dilute and in equilibrium with the perfect crystal. A strongly bound one soon fills its sites, and then gains less.", "easiest_direction_less_the_perfect_crystal_eV": {"r²SCAN": -0.44, "PBEsol": -0.32, "RPBE": -0.29}, "agreement": "The methods agree on the sign. In r²SCAN, PBEsol and RPBE that flux has a lower activation energy along the interface. They span 0.15 eV, or 34% of the largest."}, "log10_rates": {"about": "The common logarithm of (kT/h) exp(−E/kT), per second, with that activation energy as E. The prefactor is assumed, and entropies and correlation are left out, so it may be off by a few powers of ten.", "at_100_C": {"easiest direction": {"r²SCAN": -7.9, "PBEsol": -6.7, "RPBE": -4.9, "spread": 3.0}, "perfect crystal": {"r²SCAN": -5.3, "PBEsol": -4.4, "RPBE": -2.1, "spread": 3.2}}, "at_400_C": {"easiest direction": {"r²SCAN": 1.6, "PBEsol": 2.3, "RPBE": 3.3, "spread": 1.7}, "perfect crystal": {"r²SCAN": 3.0, "PBEsol": 3.6, "RPBE": 4.8, "spread": 1.8}}}}, "structures": {"of": "Si in place of Al, with one Al vacancy, at the interface, relaxed in r²SCAN", "cell_A": [[9.8873, 2.4465, 0.0], [-7.0623, 7.3394, 0.0], [0.0, 0.0, 23.5013]], "interface_at_z_A": 11.75, "symbols": "N N N N N N N N N N N N Ti Ti Ti Ti Ti Ti Ti Ti Ti Ti Ti Ti Al Al Al Al Al Al Al Al Al Al Al Al Al Ti Ti Ti Ti Ti Ti Ti Ti Ti Ti Ti Ti N N N N N N N N N N N N Ti Ti Ti Ti Ti Ti Ti Ti Ti Ti Ti Ti N N N N N N N N N N N N Ti Ti Ti Ti Ti Ti Ti Ti Ti Ti Ti Ti Al Al Al Al Al Al Al Al Al Al Al Al Al Al Al Al Al Al Al Al Al Al Al Al Al Al Al Al Al Al Al Al Al Al Al Al Al Al Al Al Al Al Al Al Al Al Al Al Al Al Al Al Al Al Al Al Al Al Al Al Al Al Si", "lowest_form_A": [[-0.23, 4.52, 18.96], [-3.74, 8.15, 19.0], [2.59, 3.69, 19.0], [1.87, 6.55, 19.01], [-0.93, 7.37, 18.99], [5.45, 2.89, 19.0], [4.73, 5.71, 18.99], [8.29, 2.08, 19.01], [-2.31, 2.47, 18.96], [-3.04, 5.29, 18.96], [-5.85, 6.09, 19.01], [0.51, 1.65, 18.99], [-0.65, 2.91, 20.14], [-4.19, 6.48, 20.17], [2.17, 2.04, 20.16], [1.37, 4.91, 20.17], [-1.44, 5.74, 20.14], [4.96, 1.28, 20.16], [4.23, 4.07, 20.16], [0.68, 7.84, 20.14], [7.12, 3.33, 20.17], [-3.5, 3.64, 20.14], [3.51, 6.87, 20.14], [-6.95, 7.36, 20.14], [5.38, 4.9, 22.44], [3.92, 7.62, 22.59], [9.14, 2.45, 22.59], [-1.91, 2.46, 22.46], [-3.24, 4.95, 22.46], [-4.95, 7.61, 22.44], [0.88, 2.62, 22.44], [-0.42, 4.86, 22.46], [-1.95, 7.2, 22.44], [3.79, 2.46, 22.42], [2.73, 5.01, 22.44], [1.13, 7.11, 22.59], [6.52, 2.1, 22.44], [-4.2, 6.55, 12.86], [-0.67, 2.89, 12.86], [-1.38, 5.75, 12.85], [4.99, 1.26, 12.81], [2.15, 2.06, 12.85], [1.44, 4.93, 12.85], [0.75, 7.77, 12.86], [4.26, 4.09, 12.85], [3.55, 6.95, 12.88], [0.04, 0.03, 12.87], [7.09, 3.29, 12.85], [-3.51, 3.69, 12.86], [-2.56, 6.97, 14.01], [0.98, 3.28, 14.02], [0.27, 6.14, 14.02], [6.62, 1.66, 14.02], [3.8, 2.46, 14.02], [3.08, 5.32, 14.03], [2.38, 8.18, 14.03], [5.91, 4.5, 14.02], [-4.67, 4.92, 14.03], [1.68, 0.43, 14.02], [-1.15, 1.25, 14.02], [-1.85, 4.11, 14.01], [-3.03, 5.32, 15.24], [0.5, 1.65, 15.24], [-0.21, 4.51, 15.23], [-0.91, 7.37, 15.23], [3.33, 0.84, 15.23], [2.62, 3.69, 15.24], [1.91, 6.55, 15.25], [5.44, 2.88, 15.23], [4.74, 5.72, 15.24], [-5.85, 6.14, 15.24], [8.27, 2.06, 15.24], [-2.32, 2.47, 15.23], [-1.39, 5.74, 16.5], [2.15, 2.06, 16.51], [1.43, 4.91, 16.5], [0.73, 7.78, 16.51], [4.97, 1.25, 16.5], [4.26, 4.09, 16.51], [3.55, 6.95, 16.51], [7.09, 3.29, 16.5], [-3.51, 3.69, 16.5], [-4.21, 6.54, 16.5], [0.03, 0.02, 16.51], [-0.68, 2.88, 16.5], [-1.86, 4.1, 17.76], [-5.38, 7.75, 17.78], [0.97, 3.28, 17.77], [0.26, 6.14, 17.78], [-2.56, 6.95, 17.77], [3.79, 2.46, 17.77], [3.07, 5.32, 17.78], [6.62, 1.66, 17.77], [5.9, 4.5, 17.77], [-4.69, 4.9, 17.78], [2.38, 8.17, 17.78], [-1.14, 1.24, 17.78], [6.56, 4.05, 1.28], [5.17, 6.55, 1.31], [-6.16, 6.57, 1.36], [-0.51, 1.63, 1.31], [-1.9, 4.09, 1.3], [-3.33, 6.56, 1.28], [2.33, 1.66, 1.3], [0.96, 4.08, 1.29], [-0.47, 6.51, 1.3], [5.14, 1.62, 1.29], [3.77, 4.07, 1.3], [2.39, 6.52, 1.36], [0.89, 8.93, 1.36], [-4.74, 5.72, 3.63], [0.9, 0.83, 3.63], [-0.5, 3.26, 3.59], [-1.92, 5.73, 3.6], [-3.34, 8.17, 3.63], [2.32, 3.26, 3.64], [0.9, 5.7, 3.62], [-0.52, 8.15, 3.64], [5.12, 3.26, 3.62], [3.73, 5.7, 3.64], [2.31, 8.16, 3.64], [7.94, 3.26, 3.61], [6.54, 5.71, 3.59], [-3.36, 4.9, 5.92], [-4.78, 7.35, 5.96], [0.88, 2.45, 5.94], [-0.55, 4.88, 5.9], [-1.95, 7.37, 5.96], [3.71, 2.43, 6.02], [2.29, 4.89, 5.96], [0.87, 7.33, 5.94], [6.49, 2.45, 5.94], [5.12, 4.89, 5.95], [3.69, 7.33, 5.94], [9.33, 2.46, 5.91], [-1.96, 2.46, 5.9], [-1.98, 4.05, 8.26], [-3.35, 6.63, 8.26], [2.26, 1.66, 8.3], [0.86, 4.05, 8.22], [-0.56, 6.44, 8.18], [3.77, 4.07, 8.29], [2.29, 6.49, 8.34], [0.69, 8.92, 8.17], [6.48, 4.06, 8.24], [5.13, 6.65, 8.22], [-6.31, 6.56, 8.16], [-0.63, 1.62, 8.22], [-0.25, 4.56, 10.62], [-3.68, 8.12, 10.62], [2.52, 3.69, 10.62], [-0.84, 7.44, 10.61], [5.45, 2.93, 10.56], [4.68, 5.7, 10.66], [-5.82, 6.06, 10.68], [8.35, 2.11, 10.65], [-2.28, 2.49, 10.62], [-3.03, 5.27, 10.62], [0.53, 1.62, 10.65], [1.93, 6.56, 10.84]], "top_of_the_easiest_route_A": [[-0.23, 4.52, 18.96], [-3.74, 8.15, 19.0], [2.59, 3.69, 19.0], [1.87, 6.55, 19.01], [-0.93, 7.37, 18.99], [5.45, 2.89, 19.0], [4.73, 5.71, 18.99], [8.29, 2.08, 19.01], [-2.31, 2.47, 18.96], [-3.04, 5.29, 18.96], [-5.85, 6.09, 19.01], [0.51, 1.65, 18.99], [-0.65, 2.91, 20.14], [-4.19, 6.48, 20.17], [2.17, 2.04, 20.16], [1.37, 4.91, 20.17], [-1.44, 5.74, 20.14], [4.96, 1.28, 20.16], [4.23, 4.07, 20.16], [0.68, 7.84, 20.14], [7.12, 3.33, 20.17], [-3.5, 3.64, 20.14], [3.51, 6.87, 20.14], [-6.95, 7.36, 20.14], [5.38, 4.9, 22.44], [3.92, 7.62, 22.59], [9.14, 2.45, 22.59], [-1.91, 2.46, 22.46], [-3.24, 4.95, 22.46], [-4.95, 7.61, 22.44], [0.88, 2.62, 22.44], [-0.42, 4.86, 22.46], [-1.95, 7.2, 22.44], [3.79, 2.46, 22.42], [2.73, 5.01, 22.44], [1.13, 7.11, 22.59], [6.52, 2.1, 22.44], [-4.22, 6.57, 12.85], [-0.7, 2.9, 12.85], [-1.4, 5.75, 12.85], [4.96, 1.27, 12.85], [2.14, 2.08, 12.86], [1.42, 4.93, 12.85], [0.72, 7.8, 12.86], [4.24, 4.12, 12.84], [3.54, 6.97, 12.86], [0.02, 0.04, 12.87], [7.07, 3.31, 12.85], [-3.53, 3.71, 12.85], [-2.57, 6.97, 14.02], [0.96, 3.3, 14.02], [0.25, 6.16, 14.02], [6.61, 1.68, 14.02], [3.78, 2.48, 14.02], [3.07, 5.33, 14.02], [2.37, 8.19, 14.02], [5.89, 4.52, 14.02], [-4.7, 4.93, 14.02], [1.67, 0.44, 14.03], [-1.16, 1.26, 14.02], [-1.87, 4.12, 14.01], [-3.05, 5.33, 15.23], [0.49, 1.66, 15.24], [-0.22, 4.52, 15.23], [-0.92, 7.38, 15.24], [3.31, 0.85, 15.24], [2.6, 3.7, 15.24], [1.9, 6.56, 15.24], [5.43, 2.89, 15.24], [4.72, 5.74, 15.23], [-5.87, 6.14, 15.24], [8.26, 2.07, 15.24], [-2.34, 2.48, 15.23], [-1.4, 5.74, 16.5], [2.14, 2.06, 16.51], [1.43, 4.92, 16.5], [0.72, 7.78, 16.51], [4.96, 1.26, 16.51], [4.25, 4.1, 16.51], [3.54, 6.95, 16.51], [7.08, 3.29, 16.5], [-3.52, 3.69, 16.5], [-4.22, 6.55, 16.5], [0.02, 0.02, 16.51], [-0.68, 2.88, 16.5], [-1.86, 4.1, 17.76], [-5.39, 7.76, 17.77], [0.97, 3.28, 17.77], [0.26, 6.15, 17.78], [-2.57, 6.96, 17.77], [3.79, 2.47, 17.78], [3.07, 5.32, 17.77], [6.62, 1.66, 17.77], [5.9, 4.5, 17.77], [-4.7, 4.91, 17.78], [2.38, 8.18, 17.78], [-1.15, 1.24, 17.78], [6.62, 4.02, 1.29], [5.23, 6.52, 1.3], [-6.1, 6.55, 1.36], [-0.45, 1.6, 1.31], [-1.84, 4.04, 1.3], [-3.27, 6.52, 1.28], [2.4, 1.63, 1.3], [1.01, 4.05, 1.29], [-0.41, 6.47, 1.31], [5.21, 1.59, 1.3], [3.84, 4.04, 1.3], [2.46, 6.48, 1.36], [0.96, 8.9, 1.36], [-4.64, 5.67, 3.58], [1.0, 0.78, 3.64], [-0.41, 3.2, 3.61], [-1.82, 5.66, 3.58], [-3.22, 8.12, 3.61], [2.43, 3.2, 3.63], [1.01, 5.62, 3.62], [-0.41, 8.09, 3.63], [5.24, 3.21, 3.66], [3.84, 5.63, 3.64], [2.42, 8.09, 3.64], [8.05, 3.21, 3.64], [6.64, 5.64, 3.61], [-3.24, 4.84, 5.88], [-4.63, 7.3, 5.89], [1.01, 2.39, 5.95], [-0.41, 4.78, 5.92], [-1.81, 7.23, 5.93], [3.86, 2.37, 5.99], [2.47, 4.8, 5.96], [1.01, 7.2, 5.92], [6.66, 2.32, 5.95], [5.31, 4.84, 6.08], [3.87, 7.26, 5.9], [9.47, 2.37, 5.92], [-1.83, 2.39, 5.99], [-2.98, 3.81, 8.32], [2.39, 1.58, 8.27], [1.06, 3.98, 8.24], [-0.45, 6.23, 8.26], [5.18, 1.34, 8.33], [3.97, 3.97, 8.34], [2.73, 6.39, 8.2], [1.04, 8.61, 8.2], [6.72, 3.64, 8.33], [-5.96, 6.43, 8.11], [-0.44, 1.49, 8.21], [-0.25, 4.55, 10.6], [-3.72, 8.15, 10.64], [2.53, 3.69, 10.64], [1.84, 6.59, 10.66], [-0.86, 7.43, 10.64], [5.4, 2.92, 10.64], [4.64, 5.77, 10.54], [-5.88, 6.14, 10.69], [8.3, 2.17, 10.66], [-2.3, 2.52, 10.62], [-3.04, 5.37, 10.61], [0.54, 1.67, 10.65], [-3.23, 6.38, 8.11]]}, "notes_on_the_results": {"doubts": ["For Si as an interstitial, or on a site beside an interstitial Al atom, at the interface: its highest hop along [-101] moves 8 atoms at once, by 14.3 Å in all, in a cell only 10.2 Å wide, so its barrier may depend on that width.", "For Si as an interstitial, or on a site beside an interstitial Al atom, at the interface: its highest hop along [1-21] moves 8 atoms at once, by 14.3 Å in all, in a cell only 10.2 Å wide, so its barrier may depend on that width."]}, "run_times": ["search for forms and paths on the learned potential PET-MAD, 33 runs (107 to 162 atoms): 2 to 857 s each on 8 vCPUs (AMD EPYC, Intel Xeon).", "search for forms and paths on the learned potential PET-MAD, 2 runs (160 to 162 atoms): 2,182 to 6,651 s each on 16 vCPUs (AMD EPYC, Intel Xeon).", "r²SCAN relaxations of forms, paths and saddles in the DFT code, 97 runs (107 to 162 atoms): 94 to 8,451 s each on 8 vCPUs (AMD EPYC, Intel Xeon).", "r²SCAN single point, with a search for lower electronic states, in the DFT code, 22 runs (107 to 162 atoms): 14 to 56 s each on one H100.", "PBEsol stresses of the perfect crystal, for its lattice, in the DFT code (1 atoms): 4 s on 16 vCPUs (AMD EPYC).", "PBEsol single point, with a search for lower electronic states, in the DFT code, 11 runs (107 to 162 atoms): 12 to 36 s each on one H100.", "RPBE stresses of the perfect crystal, for its lattice, in the DFT code (1 atoms): 4 s on 16 vCPUs (AMD EPYC).", "RPBE single point, with a search for lower electronic states, in the DFT code, 11 runs (107 to 162 atoms): 13 to 43 s each on one H100.", "r²SCAN single point, with a search for lower electronic states, in the DFT code (161 atoms): 33 s on one H200.", "PBEsol single point, with a search for lower electronic states, in the DFT code (161 atoms): 21 s on one H200.", "RPBE single point, with a search for lower electronic states, in the DFT code (161 atoms): 19 s on one H200.", "r²SCAN single point, with a search for lower electronic states, in the DFT code (108 atoms): 138 s on 8 vCPUs (AMD EPYC).", "PBEsol single point, with a search for lower electronic states, in the DFT code (108 atoms): 62 s on 8 vCPUs (AMD EPYC).", "RPBE single point, with a search for lower electronic states, in the DFT code (108 atoms): 65 s on 8 vCPUs (AMD EPYC)."]}